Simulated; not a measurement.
{"formula": "SrCuF6", "space_group": "R-3m", "property": "relaxed structure and formation energy", "method": {"name": "r²SCAN", "program": "dft", "known_error": "On oxides and halides in our tests, it missed measured formation enthalpies by 0.07 eV per atom and volumes by 1% on average. Its competing phases and elements may have used one too. Put on one zero, their energies agreed within 0.13 meV per atom in nine of ten, but about one magnetic run in fifty ended in another state."}, "notes": ["A learned potential took the relaxation's first steps, and DFT finished it. No distortion of lower symmetry was looked for, except any that an order of spins or orbitals brings, so the crystal may be unstable against one.", "The hull is built from a list of measured and predicted phases of these elements, in the same method. Most of those were relaxed by a learned potential and then loosely by DFT, which in a few left the potential's cell as it was.", "In our tests the cohesive energies of 22 transition metals missed by 0.4 eV per atom on average, and a compound carries its elements' errors in proportion.", "The states at the Fermi level are averaged over about 0.1 eV.", "The formation energy is relative to fcc Sr (ferromagnetic in r²SCAN, unlike the real metal; the moments lower that metal by about 8 meV per Sr atom), fcc Cu and F₂ molecules.", "Our list of phases has no other structure of this formula, so none was compared.", "Without a U, r²SCAN can turn an insulating oxide or halide with moments into a metal.", "r²SCAN can give a metal moments that are too large, or that the real one lacks, and can choose the wrong order."], "caution": "Some of these results are doubtful; see the notes after them.", "values": {"formation_energy_eV_per_atom": -2.431, "energy_above_hull_meV_per_atom": 0, "cohesive_energy_eV_per_atom": 3.8, "band_gap_eV": 0.0, "states_at_fermi_level_per_eV_per_atom": 0.32, "unenhanced_sommerfeld_coefficient_mJ_per_K2_per_mol_of_atoms": 0.75, "density_g_per_cm3": 4.49, "volume_Å3_per_atom": 12.25, "magnetic_order": "ferromagnetic", "kind_of_order_is_decided_in_this_method": false, "net_moment_μB_per_formula_unit": 1.0, "dimensions_of_bonding": 3, "is_polar": false, "nearest_neighbours_Å": {"Cu–F": 1.82, "Sr–F": 2.63}, "neighbours": {"Sr": "12 F (6 at 2.63 and 6 at 2.69 Å)", "Cu": "6 F at 1.82 Å [CuF₆ octahedron, angles 87 to 93°]", "F": "1 Cu at 1.82 Å and 2 Sr at 2.63 and 2.69 Å"}, "shortest_distances_of_other_pairs_Å": {"Sr–Cu": 3.31}, "lowest_mixture_of_other_formulas": [{"formula": "CuF3", "space_group": "R-3c", "share_of_atoms": 0.5, "formation_energy_eV_per_atom": -1.662, "structure_is_from": "our own calculations"}, {"formula": "SrF2", "space_group": "Fm-3m", "share_of_atoms": 0.375, "formation_energy_eV_per_atom": -4.24, "structure_is_from": "the Materials Project"}, {"formula": "F2", "space_group": "C2/c", "share_of_atoms": 0.125, "formation_energy_eV_per_atom": -0.048, "structure_is_from": "the Materials Project"}], "energy_above_that_mixture_meV_per_atom": -4}, "structure": {"cell": {"a": 7.161, "c": 6.619}, "sites": [["Sr", "3a", 0, 0, 0], ["Cu", "3b", 0, 0, 0.5], ["F", "18h", 0.1162, 0.8838, 0.6681]], "relaxed_in": "r²SCAN", "before_relaxation": {"source": "a calculated one from the Alexandria database", "space_group": "R-3m", "cell": {"a": 7.306, "c": 6.711}, "sites": [["Sr", "3a", 0, 0, 0], ["Cu", "3b", 0, 0, 0.5], ["F", "18h", 0.1159, 0.8841, 0.6704]]}}, "notes_on_the_results": {"notes": ["Through its 12 F, Sr shares faces with 2 Cu, edges with 6 Sr, and corners with 6 Cu. Through its 6 F, Cu shares faces with 2 Sr, and corners with 6 Sr.", "The relaxed crystal is itself among the listed phases, one from OQMD.", "The magnetic order is undecided, since the lowest states are too close to rank with confidence.", "The Cu ions lie on a symmetry axis and, by a rough count from the net moment, may have their d level partly filled. Uniform strains that split it led to no clearly lower state, but no run started from a Jahn–Teller distortion that alternates from ion to ion. So r²SCAN could have missed a gap that needs such a distortion, or an order of the orbitals or charges."]}, "run_times": {"relaxation_and_ground_state": ["The learned potential PET-MAD, first guess at the structure, which DFT may not use (8 atoms): 15 s on 4 vCPUs (AMD EPYC).", "r²SCAN single point, 12 runs: from 7 s (8 atoms, 7×7×7 k-mesh, light settings) to 12 s (16 atoms, 175 k-points, spin-polarised, light settings) on 4 vCPUs (AMD EPYC), summing to 1.9 min.", "r²SCAN single point, 8 runs (spin-polarised): from 6 s (16 atoms, 108 k-points, light settings) to 18 s (32 atoms, 80 k-points, light settings) on 16 vCPUs (AMD EPYC), summing to 85 s.", "r²SCAN relaxation (8 atoms, 432 k-points, spin-polarised, 6 steps): 6 s on 16 vCPUs (AMD EPYC).", "r²SCAN single point with band energies, 2 runs (8 atoms, 1,024 k-points, spin-polarised): 8 s (bands at 3 k-points) and 18 s (bands at 288 k-points) on 16 vCPUs.", "Together these used 40 vCPU-minutes."]}}